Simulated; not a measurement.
{"formula": "RhPtSb6", "space_group": "C2/m", "property": "plasma frequency and Fermi velocity", "method": {"name": "r²SCAN+rVV10", "program": "The DFT code and BoltzTraP2 26.3.1", "known_error": "In our tests on 28 metals, its plasma frequencies missed the measured ones by 13% in the median and were mostly too high, most of all in the magnets Fe and FeSn, at 1.7 and 2.6 times the measured."}, "notes": ["BoltzTraP2 interpolated the bands from 8222 irreducible k-points. The sums over the Fermi surface are at 300 K, without spin–orbit coupling. The plasma frequency is Drude's, unscreened. All electrons are taken to have one mean free path λ, which isn't calculated. Correlations that make electrons heavier are left out."], "values": {"plasma_frequency_eV": 2.39, "rms_fermi_velocity_1e5_m_per_s": 3.22, "resistivity_times_mean_free_path_1e-16_ohm_m2": 30.8, "lowest_plasma_frequency_eV": 2.17, "highest_plasma_frequency_eV": 2.6, "resistivity_times_mean_free_path_along_best_axis_1e-16_ohm_m2": 26.6, "resistivity_times_mean_free_path_along_worst_axis_1e-16_ohm_m2": 36.6}, "structure": {"cell": {"a": 13.237, "b": 9.375, "c": 9.369, "beta": 134.94}, "sites": [["Rh", "4e", 0.25, 0.25, 0], ["Pt", "4f", 0.25, 0.25, 0.5], ["Sb", "4i", 0.1544, 0, 0.3072], ["Sb", "4i", 0.1629, 0, 0.0086], ["Sb", "8j", 0.0034, 0.3463, 0.8448], ["Sb", "8j", 0.1536, 0.1587, 0.6571]], "relaxed_in": "r²SCAN+rVV10", "starting_structure": "a calculated one from the Alexandria database"}, "ground_state": {"method": "r²SCAN+rVV10", "program": "dft", "energy_above_hull_meV_per_atom": 58, "magnetic_order": "none"}, "notes_on_the_results": {"notes": ["The plasma frequency is 2.60 eV normal to the ab plane, 2.39 along b and 2.17 along a, with a root mean square of 2.39. On their own k-mesh, these sums have 0.54 states per eV and atom at the Fermi level.", "The resistivity times λ is 26.6 × 10⁻¹⁶ Ω m² at 2° from the normal to the ab plane, 30.8 along b and 36.6 at 2° from a, with a harmonic mean of 30.8."]}, "run_times": {"this_property": ["r²SCAN+rVV10 single point with band energies, 19 runs (16 atoms, 105 k-points): from 20 s (bands at 57 k-points) to 2.1 min (bands at 1,174 k-points) on 16 vCPUs, summing to 25 min.", "BoltzTraP2, band interpolation and Boltzmann transport, 5 runs (16 atoms, 6 bands): from 3 s (57 irreducible k-points) to 35 s (2,858 irreducible k-points) on 4 vCPUs (Intel Xeon), summing to 51 s.", "BoltzTraP2, band interpolation and Boltzmann transport (16 atoms, 6 bands, 8,222 irreducible k-points): 2.5 min on 32 vCPUs (Intel Xeon).", "Together these used 8.1 vCPU-hours."]}}